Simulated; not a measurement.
{"film": "amorphous In–Ga–Zn oxide (In:Ga:Zn = 2:1:1)", "defect": "one added H", "method": "Plane-wave PAW DFT in VASP 6.6.1, with the potentials In_d, Ga_d_GW, Zn, O and H, at 450 eV, in a periodic amorphous cell of about 72 metal atoms, made self-consistent at the one k-point (¼, ¼, ¼). Each run begins with a rough one in PBEsol, which in a charged cell gives a BRMIX warning, as it starts from neutral atoms. Every run is a single point at a structure that r²SCAN relaxed in our DFT code, in a cell that a learned potential had quenched. A defect's structure is a minimum from a search about one site. It needn't be the lowest there, nor its charge the stable one. The cell has one defect for about 100 O, and a uniform background cancels any charge. Its O are matched to the perfect film's by the least movement, which also names any vacant site, and a distance from the defect is from the nearest of that site and its H. r²SCAN and LAK are meta-GGAs, and HSE06 is a screened hybrid. A shift is a core electron's binding energy, as XPS sees it, less its element's mean in the perfect cell. An initial-state shift has no hole, and is that of the depth of r²SCAN's 1s level, for the metals too. A shift with the hole comes from the cost in total energy of taking an electron from one atom's O 1s, In 3d, Ga 2p or Zn 2p shell and out of the cell, while the valence electrons relax, without spin, and the atoms and the other core electrons are held. That cost less the 1s level's depth is set against its mean over eight O, or two atoms of that metal, drawn at random from the perfect cell, and the difference is added to the initial-state shift. A defect's cell is aligned with the perfect one on the levels of the half of the atoms that lie furthest from the defect. The atoms described are any hydroxyl's O, the nearest metal to any H on metal and, where electrons are trapped, the nearby metal or pair of metals whose spheres gain most s electrons in r²SCAN. Beside an H, those must also match the metals that hold the electrons in our DFT code. If that leaves no O or no metal, the most changed one is added, which is that within 4 Å whose 1s level the defect moves most, up or down. In, Ga and Zn count as bonded to O within 2.65, 2.35 and 2.5 Å, and to H within 2.45, 2.2 and 2.25, and H to O within 1.3.", "film's_making": "The film is modelled by 8 cubic, periodic and stoichiometric cells of 171 atoms, with no surface and no hydrogen of their own. A learned potential cooled each from a melt, at 10 K/ps from 1,900 to 700 K, at no pressure. r²SCAN relaxed the cells to zero pressure, though a cube keeps a shear stress of about 1 GPa, and aged them: it put a vacancy (neutral, and +2) or a proton at each O, or a hydride beside each metal atom, relaxed, undid that and relaxed again, and kept any form that was over 0.04 eV lower with no O–O or metal–metal bond. A wider search can still find lower ones. A sputtered or ALD film isn't made so, and its structure may differ.", "known_errors": "An initial-state shift can have the wrong sign beside a defect: in our first 450 or so defects, r²SCAN's hole added 0.4 to 1.0 eV at a hydroxyl, and took 0.3 to 1.0 eV from a metal with trapped electrons, 0.2 ± 0.1 from a hydride's metal and 0.1 ± 0.2 from an O beside a vacancy. Beside a charged defect that was alone, with no free carriers, the shifts would be roughly 0.2 eV higher for each positive charge and lower for each negative one, which can be 100% of them, and that isn't added. The few drawn atoms leave the zero of the shifts with a hole unsure by about 0.04 eV, or 8% of a shift of 0.5 eV. In five defects' cells, a cutoff of 600 eV or four k-points moved r²SCAN's shifts by at most 0.01 eV, or 2% of their mean size. Between gases, such shifts were within about 5% of those of PySCF with all electrons, though each metal had only two or three gases. No larger cell was tried, and no second code has repeated a film.", "lab_check": "Against hydroxyls' measured O 1s shifts in eight crystalline hydroxides and oxyhydroxides, r²SCAN's were 14% (0.16 eV) off on average, mostly too small, which passes our bar of 25%. LAK's and HSE06's were 12% off. In amorphous InGaZnO₄, ZnGa₂O₄ and ZnAl₂O₄, seven separations of O 1s from a metal's line, less the same in that metal's own oxide, were 92% (0.23 eV) off in r²SCAN, which misses that bar, though the sources themselves scatter by 0.1 to 0.3 eV. The shifts of metal–metal bonds in GaSe and InSe had the right sign and were 33% too small, but are too few for a test. No shift at a vacancy or a hydride was checked.", "series": "XPS shifts: added H atoms in amorphous In–Ga–Zn oxide (In:Ga:Zn = 2:1:1)", "cell": {"name": "cell 3, site 140", "atoms_with_no_defect": "In36 Ga18 Zn18 O99", "side_Å": 13.0, "film's_density_g/cm³": 6.1}, "charge": "−1", "hydrogen_is": "H on metal", "atoms_within_4_Å_of_the_defect_or_described_below,_by_their_numbers_in_this_cell,_xyz_in_Å": "H 171: 0.00 0.00 0.00; In 21: 0.04 1.05 1.50; Zn 60: -1.63 -0.90 0.05; Zn 57: 1.08 -0.98 -1.18; Zn 67: -0.59 1.58 -1.56; O 144: 1.24 0.93 -1.74; O 156: -0.14 -2.36 -0.16; O 140: -1.76 0.05 -1.66; O 109: -2.07 0.42 1.53; O 133: 0.49 -0.93 2.44; O 143: 2.42 -1.22 0.37; O 153: -0.66 2.71 0.13; O 152: 1.96 1.76 1.16; Ga 43: 2.97 0.26 1.26; In 5: 1.19 -2.79 1.51; Zn 56: 2.26 2.70 -0.47; O 79: -2.88 -2.36 0.05; O 131: 1.71 -2.24 -2.54; In 20: -1.92 -0.79 3.28; O 170: -0.53 2.47 3.03; Ga 45: -1.23 -3.65 -0.92", "about_this_form": ["This form came from a search for H on metal, which usually isn't the lowest at this charge: in r²SCAN a hydroxyl beside a metal–metal bond is often lower."], "atoms": [{"line": "O 1s of atom 156", "is": "the most changed O within 4 Å", "neighbours_(and_how_many_O_each_metal_has)": "Ga at 1.85 Å (5 O), Zn at 2.10 Å (4 O), Zn at 2.10 Å (4 O), In at 2.17 Å (6 O)", "from_the_defect_Å": 2.37, "in_the_perfect_film": "Ga at 1.85 Å (4 O), Zn at 2.06 Å (4 O), Zn at 2.06 Å (4 O), In at 2.20 Å (6 O)", "moved_from_there_Å": 0.05, "initial-state_shift_in_r²SCAN_eV": -0.13, "of_which_the_change_from_the_perfect_film_eV": -0.57, "shift_with_the_hole_eV": {"r²SCAN": -0.06, "LAK": -0.1, "HSE06": -0.11}}, {"line": "In 3d of atom 21", "is": "the nearest metal to an H on metal", "neighbours": "O at 2.08, 2.15, 2.20, 2.24 and 2.26 Å; H at 1.84 Å; nearest metal Zn at 2.94 Å", "from_the_defect_Å": 1.84, "in_the_perfect_film": "O at 2.05, 2.09, 2.12, 2.17 and 2.21 Å; nearest metal Ga at 3.00 Å", "moved_from_there_Å": 0.2, "initial-state_shift_in_r²SCAN_eV": -0.26, "of_which_the_change_from_the_perfect_film_eV": -0.21, "shift_with_the_hole_eV": {"r²SCAN": -0.34, "LAK": -0.39, "HSE06": -0.41}}], "other_atoms_within_4_Å": {"columns": "the atom (and its neighbours), its distance from the defect in Å, its initial-state shift in r²SCAN, and the change in that from the perfect film, in eV", "rows": ["Zn 60 (4 O and 1 H, was 4 O) 1.86 -0.33 -0.03", "Zn 57 (4 O and 1 H, was 4 O) 1.87 -0.11 -0.12", "Zn 67 (4 O) 2.30 -0.63 -0.17", "O 144 (GaZn3) 2.33 -0.29 -0.18", "O 140 (GaZn2) 2.42 -0.41 -0.45", "O 109 (In3Zn, was In2Zn) 2.61 -0.09 -0.22", "O 133 (In3Zn, was In2GaZn) 2.66 -0.30 -0.10", "O 143 (In2GaZn) 2.74 0.13 0.22", "O 153 (In3Zn) 2.79 -0.42 -0.17", "O 152 (InGaZn) 2.88 -0.09 0.07", "Ga 43 (4 O, was 5 O) 3.24 -0.22 0.17", "In 5 (6 O) 3.38 -0.02 -0.11", "Zn 56 (5 O) 3.55 0.00 -0.02", "O 79 (InGaZn2, was InZn2) 3.73 -0.48 0.32", "O 131 (In2Zn2) 3.79 -0.36 -0.38", "In 20 (5 O, was 4 O) 3.88 -0.18 -0.09", "O 170 (In3Zn) 3.94 0.24 0.05", "Ga 45 (5 O, was 4 O) 3.96 -0.33 -0.17"]}, "initial-state_shifts_in_r²SCAN_of_the_cell's_99_O": {"mean_change_from_the_perfect_film_of_the_11_within_4_Å_eV": -0.13, "greatest_eV": {"here": 0.87, "at_the_same_sites_in_the_perfect_film": 0.96}, "number_over_+0.8_eV": {"here": 1, "at_the_same_sites_in_the_perfect_film": 1}}, "rough_addition_to_the_shifts_beside_the_defect_if_it_were_alone,_with_no_background_or_free_carriers,_as_a_point_charge_in_the_film's_calculated_static_permittivity_eV": -0.19, "mean_seconds_for_one_hole_on_16_vCPUs,_with_the_last_two_starting_from_r²SCAN's_orbitals": {"the start in PBEsol": 240, "r²SCAN": 426, "LAK": 592, "HSE06": 2759}, "run_times": ["r²SCAN ground state, with core levels and field gradients, in VASP, 2 runs (171 to 172 atoms): 431 to 623 s each on 16 vCPUs (AMD EPYC, Intel Xeon).", "single points with a core hole in r²SCAN, then LAK, then HSE06, in VASP, 2 runs (172 atoms): 3,175 to 4,863 s each on 16 vCPUs (AMD EPYC).", "LAK ground state, with core levels and field gradients, in VASP (172 atoms): 1,137 s on 16 vCPUs (Intel Xeon).", "HSE06 ground state, with core levels and field gradients, in VASP (172 atoms): 3,160 s on 16 vCPUs (AMD EPYC)."]}